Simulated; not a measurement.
{"material": "amorphous Sc₀.₉Al₀.₁O₁.₅ on monolayer WSe₂", "family": "amorphous insulators on monolayer channels", "design": {"channel": "WSe2", "host": "Sc", "guest": "Al", "share": 0.1, "nitrogen": 0}, "what": "one periodic stack of amorphous Sc₀.₉Al₀.₁O₁.₅ and monolayer WSe₂, with two interfaces", "formula": "Al5Sc45W12H8O79Se24", "method": "A stack is periodic, with one perfect trigonal prismatic sheet of 12 formula units between the two faces of a film of the insulator. The film was melted and quenched alone by the learned potential PET-MAD, with every mass set to 25 u, and four hydrogens on each face, which extra anions balance (two H₂O in an oxide). Restraints kept it within 21 Å, the anions apart, and each hydrogen on an anion near its face. That potential, with D3's dispersion, laid the sheet on the film and set the stack's height. Then r²SCAN+rVV10 relaxed its atoms for up to about eight steps at Γ, and r²SCAN at one other k-point lined up the sheet and the film's middle by the potentials at their atoms. The insulator's edges are medians over 6 cells of the glass alone, which PET-MAD quenched and r²SCAN relaxed. They are from PBE0 with 1/ε∞ of exact exchange, in one snapshot of PET-MAD's zero-point and 300 K vibrations. The sheet is cut from the 2H crystal, as r²SCAN+rVV10 relaxes that. Its edges are the free sheet's in HSE06, each moved as spin–orbit coupling moves r²SCAN's. The code is our DFT code, but for the crystal, the spin–orbit shifts and the glass's ε∞, which are VASP's.", "check_against_measurements": {"summary": "This method failed its check, against 20 barriers for holes by photoemission on MoS₂ and WS₂ of one or more layers. A change of insulator was 1.31 eV off (root mean square), where 0.5 was allowed and predicting no change gives 1.28. The values were 1.0 eV off, and the worst, one each of TiO₂ and ZnO, 2.5 eV. Three changes of channel on silica were 0.95 eV off, against 0.57. Six conduction edges by internal photoemission were from 0.4 eV too low to 1.4 eV too high. These figures are from before hydrogen was tethered to the anions in the melt. The channel's gap, which the barrier for electrons subtracts, is unchecked, as are the density, the permittivity and the bonds.", "properties": {}}, "caveats": ["The barriers rest on the dipoles of the film's faces, which the potential and the assumed amount of hydrogen set, and the standard errors leave that out. The potential feels no long-range field, and nothing keeps a film unpolarised. So a stack's barriers are for the film's middle, between faces whose own can differ by 2 eV. An insulator that is grown on a sheet may meet it quite differently, and its screening of the sheet's gap isn't included.", "A stack has a gap if r²SCAN gives it over 0.3 eV at its one k-point. The others are averaged in, and the mean is unsound if they are the majority.", "By our own rule, a cell is partly crystallised if its cations' strongest Bragg peak is over half a perfect crystal's. Glassy ones have 0.15 to 0.4 of it, and some lie between.", "The hybrid's gaps of these glasses can miss those of real films by about 2 eV either way. Silica's is 9.9 eV against a measured 8.9 (Afanas'ev and Stesmans, 2000).", "The quick quench leaves defects in some films, such as molecules of water, or silicon with under four anions."], "this_stack": {"electron_barrier_ev": 2.195, "hole_barrier_ev": 2.002, "r2scan_gap_at_one_k_point_ev": 2.228}, "mean_of_all_stacks": {"electron_barrier_ev": 2.127, "hole_barrier_ev": 2.07, "percent_with_a_gap": 100.0}, "partly_crystallised": false, "strongest_bragg_peak_of_the_cations": 0.292, "closest_pair_across_without_hydrogen": {"atoms": "Se–O", "angstrom": 2.85}, "hydrogens_on_no_anion": 0, "oxygens_with_two_or_more_hydrogens": 0, "quench_ps": 14.4, "structure_from_learned_potential": {"lattice_angstrom": [[11.424, 0.0, 0.0], [-5.712, 9.894, 0.0], [0.0, 0.0, 23.214]], "sites_fractional": [["W", 0.1606, 0.6404, 0.0668], ["Se", 0.8271, 0.3083, 0.9963], ["Se", 0.8282, 0.3084, 0.1397], ["W", 0.3293, 0.9751, 0.068], ["Se", 0.9942, 0.6413, 0.996], ["Se", 0.9951, 0.6405, 0.1394], ["W", 0.1623, 0.143, 0.0685], ["Se", 0.8286, 0.809, 0.9964], ["Se", 0.8268, 0.8081, 0.139], ["W", 0.3291, 0.4744, 0.0666], ["Se", 0.9953, 0.14, 0.9968], ["Se", 0.9935, 0.1414, 0.1397], ["W", 0.4943, 0.8075, 0.0678], ["Se", 0.1607, 0.4731, 0.9954], ["Se", 0.1601, 0.4715, 0.1368], ["W", 0.4954, 0.3097, 0.0675], ["Se", 0.1616, 0.9749, 0.997], ["Se", 0.1622, 0.9747, 0.139], ["W", 0.6611, 0.6409, 0.0674], ["Se", 0.3279, 0.3069, 0.9956], ["Se", 0.3292, 0.3102, 0.1392], ["W", 0.827, 0.9751, 0.068], ["Se", 0.4957, 0.6424, 0.9952], ["Se", 0.4939, 0.6399, 0.1386], ["W", 0.6617, 0.1413, 0.0681], ["Se", 0.3284, 0.8083, 0.9957], ["Se", 0.3269, 0.8065, 0.1384], ["W", 0.8279, 0.4751, 0.0678], ["Se", 0.4954, 0.1416, 0.9962], ["Se", 0.4964, 0.1436, 0.139], ["W", 0.9942, 0.8068, 0.0682], ["Se", 0.6622, 0.4751, 0.9955], ["Se", 0.6616, 0.4752, 0.1394], ["W", 0.9929, 0.306, 0.0672], ["Se", 0.66, 0.9737, 0.9969], ["Se", 0.6602, 0.9747, 0.1398], ["Sc", 0.9943, 0.3652, 0.5671], ["Sc", 0.4321, 0.7633, 0.4207], ["O", 0.0266, 0.2191, 0.5946], ["O", 0.5284, 0.5669, 0.5355], ["O", 0.2958, 0.1309, 0.5914], ["O", 0.1254, 0.2561, 0.3042], ["Sc", 0.8167, 0.0462, 0.4708], ["O", 0.3163, 0.0525, 0.6945], ["Sc", 0.4745, 0.9427, 0.7765], ["Sc", 0.3743, 0.7993, 0.293], ["Sc", 0.8464, 0.5649, 0.4511], ["O", 0.5538, 0.7897, 0.2716], ["O", 0.5921, 0.3758, 0.324], ["Sc", 0.9591, 0.7047, 0.5906], ["O", 0.666, 0.851, 0.4341], ["O", 0.7645, 0.0272, 0.6669], ["O", 0.8288, 0.1044, 0.897], ["Sc", 0.3044, 0.1169, 0.7721], ["O", 0.9995, 0.4465, 0.3379], ["O", 0.1756, 0.5179, 0.7402], ["O", 0.9849, 0.6961, 0.8518], ["O", 0.2672, 0.7972, 0.4327], ["O", 0.8454, 0.1406, 0.3887], ["O", 0.3247, 0.4464, 0.6333], ["O", 0.9658, 0.2084, 0.7922], ["O", 0.5432, 0.7838, 0.6101], ["O", 0.0513, 0.0574, 0.6765], ["O", 0.4607, 0.1145, 0.3732], ["O", 0.7091, 0.6995, 0.3449], ["Sc", 0.7893, 0.4198, 0.6538], ["Sc", 0.9198, 0.7902, 0.3402], ["O", 0.2777, 0.2908, 0.5188], ["O", 0.0782, 0.782, 0.6647], ["O", 0.5321, 0.8072, 0.7304], ["Sc", 0.6827, 0.2267, 0.5284], ["Sc", 0.5406, 0.3015, 0.4142], ["Sc", 0.1526, 0.9764, 0.6438], ["Al", 0.3319, 0.1701, 0.5168], ["O", 0.6326, 0.0631, 0.4721], ["Sc", 0.9255, 0.9313, 0.7442], ["Sc", 0.3573, 0.5752, 0.7003], ["Sc", 0.7212, 0.6302, 0.6953], ["O", 0.1735, 0.0503, 0.3421], ["Sc", 0.2174, 0.2688, 0.6025], ["O", 0.4636, 0.8094, 0.839], ["O", 0.344, 0.1684, 0.2543], ["Sc", 0.9032, 0.0096, 0.6121], ["O", 0.6758, 0.0843, 0.7943], ["O", 0.8873, 0.2599, 0.4989], ["O", 0.1036, 0.97, 0.783], ["O", 0.7819, 0.8253, 0.6729], ["O", 0.9874, 0.5276, 0.6172], ["O", 0.3846, 0.4688, 0.2978], ["Al", 0.8092, 0.0751, 0.8236], ["Sc", 0.6453, 0.6777, 0.47], ["O", 0.0943, 0.7619, 0.5305], ["O", 0.5273, 0.9058, 0.3576], ["Sc", 0.2931, 0.2509, 0.3157], ["O", 0.7771, 0.4404, 0.5209], ["O", 0.586, 0.1246, 0.6968], ["O", 0.1319, 0.3511, 0.4078], ["Sc", 0.0757, 0.7821, 0.7728], ["O", 0.2061, 0.8261, 0.3233], ["O", 0.2874, 0.6556, 0.6404], ["O", 0.6442, 0.509, 0.4331], ["Sc", 0.1266, 0.6313, 0.6812], ["O", 0.7012, 0.4473, 0.7299], ["Sc", 0.7909, 0.4011, 0.3272], ["O", 0.4589, 0.5946, 0.4209], ["Sc", 0.6899, 0.8626, 0.342], ["Sc", 0.1896, 0.6754, 0.5016], ["Sc", 0.0133, 0.1153, 0.3672], ["O", 0.4585, 0.1042, 0.8027], ["O", 0.8032, 0.3822, 0.8251], ["O", 0.1022, 0.5106, 0.8545], ["Sc", 0.6252, 0.4592, 0.5539], ["Sc", 0.0256, 0.8961, 0.4879], ["O", 0.7649, 0.9673, 0.5486], ["Sc", 0.5874, 0.7506, 0.8065], ["Sc", 0.2755, 0.6444, 0.814], ["O", 0.0044, 0.8241, 0.2583], ["O", 0.196, 0.496, 0.5269], ["O", 0.3983, 0.5686, 0.7968], ["O", 0.2337, 0.0323, 0.4738], ["O", 0.787, 0.9166, 0.8032], ["O", 0.4064, 0.7513, 0.5103], ["O", 0.0007, 0.9112, 0.5784], ["O", 0.7452, 0.326, 0.4082], ["Sc", 0.2523, 0.9581, 0.3989], ["O", 0.5308, 0.5634, 0.7107], ["O", 0.379, 0.308, 0.778], ["O", 0.9778, 0.0281, 0.449], ["O", 0.3799, 0.3319, 0.3966], ["O", 0.244, 0.6077, 0.2551], ["Sc", 0.2131, 0.9646, 0.2669], ["Sc", 0.8049, 0.555, 0.8042], ["O", 0.8883, 0.5969, 0.3562], ["Sc", 0.4677, 0.1369, 0.6361], ["Sc", 0.6535, 0.2449, 0.7741], ["O", 0.5325, 0.0579, 0.5769], ["O", 0.9824, 0.5793, 0.7499], ["O", 0.5959, 0.3258, 0.6145], ["Sc", 0.384, 0.6077, 0.5748], ["O", 0.3987, 0.9701, 0.2554], ["O", 0.6942, 0.2034, 0.3019], ["O", 0.2607, 0.7909, 0.7683], ["Al", 0.4863, 0.4777, 0.7796], ["Sc", 0.5447, 0.5226, 0.3568], ["O", 0.2826, 0.6413, 0.3604], ["O", 0.8844, 0.9505, 0.3258], ["O", 0.6373, 0.5831, 0.8183], ["Sc", 0.6463, 0.1064, 0.384], ["Sc", 0.2956, 0.4173, 0.4559], ["O", 0.5083, 0.2574, 0.5011], ["Sc", 0.1781, 0.4534, 0.3208], ["Sc", 0.9548, 0.3482, 0.4209], ["Al", 0.7475, 0.1655, 0.6709], ["O", 0.7948, 0.2619, 0.6058], ["Sc", 0.5658, 0.9171, 0.5466], ["Sc", 0.1014, 0.6572, 0.373], ["O", 0.8752, 0.7361, 0.7533], ["O", 0.8322, 0.7098, 0.4971], ["O", 0.0243, 0.5474, 0.4492], ["Al", 0.6419, 0.8536, 0.671], ["Sc", 0.509, 0.1617, 0.2833], ["O", 0.8378, 0.3071, 0.7155], ["O", 0.7681, 0.5815, 0.6196], ["O", 0.0387, 0.8126, 0.4109], ["Sc", 0.975, 0.4093, 0.7801], ["H", 0.2032, 0.5935, 0.2176], ["H", 0.9498, 0.8406, 0.2313], ["H", 0.4022, 0.5132, 0.2608], ["H", 0.564, 0.7484, 0.2372], ["H", 0.8176, 0.1791, 0.908], ["H", 0.0527, 0.5361, 0.8804], ["H", 0.0451, 0.224, 0.8131], ["H", 0.9792, 0.7578, 0.8784]]}, "structure_after_r2scan": {"lattice_angstrom": [[11.424, 0.0, 0.0], [-5.712, 9.894, 0.0], [0.0, 0.0, 23.214]], "sites_fractional": [["W", 0.1831, 0.6286, 0.0645], ["Se", 0.8492, 0.2977, 0.9937], ["Se", 0.8503, 0.2956, 0.1364], ["W", 0.3515, 0.9634, 0.0648], ["Se", 0.0167, 0.629, 0.9929], ["Se", 0.017, 0.6293, 0.1372], ["W", 0.1837, 0.1303, 0.0647], ["Se", 0.8503, 0.796, 0.9922], ["Se", 0.8481, 0.7959, 0.1351], ["W", 0.3504, 0.4624, 0.0632], ["Se", 0.0177, 0.1286, 0.992], ["Se", 0.016, 0.1286, 0.1367], ["W", 0.5167, 0.7958, 0.0646], ["Se", 0.1826, 0.4619, 0.9918], ["Se", 0.1829, 0.4591, 0.1349], ["W", 0.5168, 0.2962, 0.064], ["Se", 0.1839, 0.9627, 0.9931], ["Se", 0.184, 0.963, 0.1362], ["W", 0.6824, 0.6284, 0.0638], ["Se", 0.3498, 0.2951, 0.9916], ["Se", 0.3508, 0.298, 0.1358], ["W", 0.8496, 0.9635, 0.0638], ["Se", 0.517, 0.6303, 0.9916], ["Se", 0.5158, 0.6279, 0.1359], ["W", 0.6826, 0.1285, 0.0645], ["Se", 0.3499, 0.7959, 0.9925], ["Se", 0.3506, 0.796, 0.1362], ["W", 0.8501, 0.4638, 0.0651], ["Se", 0.5168, 0.1289, 0.9921], ["Se", 0.518, 0.1313, 0.1366], ["W", 0.0166, 0.7951, 0.0647], ["Se", 0.684, 0.4627, 0.992], ["Se", 0.6825, 0.4626, 0.1366], ["W", 0.0161, 0.294, 0.0639], ["Se", 0.6814, 0.9614, 0.9923], ["Se", 0.6836, 0.9628, 0.1367], ["Sc", 0.9882, 0.3688, 0.5691], ["Sc", 0.4247, 0.7646, 0.4206], ["O", 0.0199, 0.2208, 0.5949], ["O", 0.5195, 0.5668, 0.5349], ["O", 0.291, 0.1341, 0.5923], ["O", 0.1201, 0.2588, 0.3052], ["Sc", 0.8119, 0.0499, 0.4719], ["O", 0.3099, 0.0606, 0.6968], ["Sc", 0.4679, 0.9469, 0.7769], ["Sc", 0.3683, 0.8003, 0.2928], ["Sc", 0.8411, 0.5678, 0.452], ["O", 0.546, 0.7863, 0.2728], ["O", 0.5876, 0.3777, 0.3245], ["Sc", 0.9552, 0.7088, 0.5931], ["O", 0.6604, 0.8554, 0.4344], ["O", 0.757, 0.0306, 0.6674], ["O", 0.8425, 0.1144, 0.8967], ["Sc", 0.2958, 0.1213, 0.7748], ["O", 0.9933, 0.4482, 0.3388], ["O", 0.1658, 0.5182, 0.7422], ["O", 0.977, 0.7001, 0.853], ["O", 0.2608, 0.7987, 0.4331], ["O", 0.8409, 0.144, 0.3898], ["O", 0.32, 0.4462, 0.6338], ["O", 0.9576, 0.2115, 0.79], ["O", 0.5368, 0.7869, 0.6106], ["O", 0.0426, 0.0598, 0.6777], ["O", 0.4555, 0.1173, 0.3736], ["O", 0.7051, 0.7033, 0.3474], ["Sc", 0.7863, 0.4253, 0.6568], ["Sc", 0.915, 0.7926, 0.3408], ["O", 0.2728, 0.2922, 0.5185], ["O", 0.0741, 0.7874, 0.667], ["O", 0.5268, 0.8141, 0.7317], ["Sc", 0.6774, 0.2303, 0.5302], ["Sc", 0.5378, 0.3049, 0.4154], ["Sc", 0.1469, 0.9817, 0.6459], ["Al", 0.3273, 0.1717, 0.5177], ["O", 0.6275, 0.0667, 0.4731], ["Sc", 0.9172, 0.9342, 0.7451], ["Sc", 0.3452, 0.5685, 0.7021], ["Sc", 0.7136, 0.6335, 0.6964], ["O", 0.1686, 0.0531, 0.3427], ["Sc", 0.2105, 0.2699, 0.6017], ["O", 0.4552, 0.8124, 0.8396], ["O", 0.3398, 0.1699, 0.2544], ["Sc", 0.8957, 0.0123, 0.6131], ["O", 0.6682, 0.0881, 0.7984], ["O", 0.8808, 0.2632, 0.5002], ["O", 0.0957, 0.9719, 0.7838], ["O", 0.7738, 0.8284, 0.6739], ["O", 0.9823, 0.5329, 0.6197], ["O", 0.3791, 0.4707, 0.298], ["Al", 0.8043, 0.0792, 0.8242], ["Sc", 0.6387, 0.6807, 0.4697], ["O", 0.0837, 0.7605, 0.5305], ["O", 0.5204, 0.9086, 0.3579], ["Sc", 0.2883, 0.2531, 0.3155], ["O", 0.7708, 0.4434, 0.5216], ["O", 0.5768, 0.1231, 0.6993], ["O", 0.1294, 0.3573, 0.4084], ["Sc", 0.0677, 0.7847, 0.7733], ["O", 0.2023, 0.8294, 0.324], ["O", 0.2826, 0.6553, 0.6433], ["O", 0.6387, 0.5111, 0.4332], ["Sc", 0.1233, 0.6371, 0.6837], ["O", 0.6929, 0.4511, 0.7317], ["Sc", 0.7871, 0.4038, 0.3278], ["O", 0.4547, 0.5975, 0.4196], ["Sc", 0.6847, 0.8656, 0.3428], ["Sc", 0.1822, 0.6762, 0.5023], ["Sc", 0.0082, 0.1173, 0.3677], ["O", 0.4496, 0.1066, 0.8037], ["O", 0.7963, 0.3875, 0.8268], ["O", 0.0924, 0.5205, 0.8559], ["Sc", 0.6208, 0.4638, 0.5557], ["Sc", 0.0194, 0.8983, 0.489], ["O", 0.7587, 0.9698, 0.549], ["Sc", 0.5798, 0.7548, 0.807], ["Sc", 0.2688, 0.6483, 0.8154], ["O", 0.0011, 0.8292, 0.2582], ["O", 0.1857, 0.4999, 0.531], ["O", 0.3901, 0.5713, 0.7986], ["O", 0.2285, 0.0334, 0.4752], ["O", 0.7787, 0.9197, 0.804], ["O", 0.3997, 0.7519, 0.5105], ["O", 0.9954, 0.9138, 0.5798], ["O", 0.7402, 0.3291, 0.4089], ["Sc", 0.2477, 0.961, 0.3998], ["O", 0.5248, 0.5697, 0.7141], ["O", 0.3716, 0.3131, 0.7806], ["O", 0.9726, 0.0311, 0.4499], ["O", 0.376, 0.3344, 0.3964], ["O", 0.2336, 0.6082, 0.2541], ["Sc", 0.2089, 0.967, 0.2676], ["Sc", 0.7965, 0.5594, 0.8059], ["O", 0.8836, 0.6001, 0.3563], ["Sc", 0.4617, 0.1407, 0.638], ["Sc", 0.6455, 0.2477, 0.7767], ["O", 0.5285, 0.0622, 0.5786], ["O", 0.9725, 0.5811, 0.7494], ["O", 0.5925, 0.3286, 0.6157], ["Sc", 0.3776, 0.6099, 0.576], ["O", 0.3932, 0.9706, 0.2554], ["O", 0.6902, 0.2064, 0.303], ["O", 0.2518, 0.7912, 0.7677], ["Al", 0.48, 0.4821, 0.7828], ["Sc", 0.5417, 0.5245, 0.356], ["O", 0.2764, 0.6437, 0.36], ["O", 0.8792, 0.9524, 0.3269], ["O", 0.6306, 0.5874, 0.8211], ["Sc", 0.6417, 0.1089, 0.3853], ["Sc", 0.2964, 0.4186, 0.4543], ["O", 0.5031, 0.2596, 0.5018], ["Sc", 0.1712, 0.4553, 0.3208], ["Sc", 0.9506, 0.3513, 0.4222], ["Al", 0.7388, 0.168, 0.6724], ["O", 0.79, 0.267, 0.6081], ["Sc", 0.5593, 0.9199, 0.547], ["Sc", 0.0959, 0.66, 0.3734], ["O", 0.8673, 0.7393, 0.7542], ["O", 0.8249, 0.7131, 0.4966], ["O", 0.0188, 0.5501, 0.4494], ["Al", 0.6339, 0.857, 0.6718], ["Sc", 0.5043, 0.1624, 0.2848], ["O", 0.8265, 0.3082, 0.7181], ["O", 0.763, 0.5852, 0.6208], ["O", 0.0339, 0.8158, 0.4113], ["Sc", 0.9672, 0.4134, 0.7817], ["H", 0.1877, 0.5958, 0.218], ["H", 0.9473, 0.8482, 0.2319], ["H", 0.3961, 0.5173, 0.2616], ["H", 0.5587, 0.7455, 0.2389], ["H", 0.8571, 0.2034, 0.9051], ["H", 0.0431, 0.553, 0.8784], ["H", 0.0391, 0.2268, 0.8091], ["H", 0.9698, 0.7643, 0.8775]]}, "definitions": "The barrier for holes is the channel's valence edge less the insulator's, and that for electrons is the insulator's conduction edge less the channel's. By our own rule, the glass's valence edge passes over one filled level for every 20 anions, which in oxides usually puts it 0.2 to 0.7 eV under the highest, and with nitrogen can put it further. Its conduction edge passes over up to as many empty levels that are spread over fewer than ten atoms.", "run_times": ["r²SCAN and HSE06 on the channel in our DFT code, 2 runs (3 to 12 atoms): 24 to 45 s each on 16 vCPUs (AMD EPYC, Intel Xeon).", "melt, quench and vibrations of the glass with PET-MAD, 6 runs (105 atoms): 1,690 to 1,758 s each on 4 vCPUs (AMD EPYC).", "r²SCAN relaxation of the glass in our DFT code, 6 runs (105 atoms): 90 to 302 s each on 16 vCPUs (AMD EPYC, Intel Xeon).", "levels of the glass in our DFT code, once with HSE06 and twice with dielectric-dependent PBE0, 6 runs (105 atoms): 228 to 776 s each on 16 vCPUs (AMD EPYC, Intel Xeon).", "melt and quench of the film with PET-MAD, 16 runs (137 atoms): 1,445 to 3,512 s each on 4 vCPUs (AMD EPYC).", "relaxation of the sheet on the film with PET-MAD and D3, 16 runs (173 atoms): 386 to 1,202 s each on 4 vCPUs (AMD EPYC).", "r²SCAN+rVV10 relaxation of the stack in our DFT code, 16 runs (173 atoms): 85 to 208 s each on 16 vCPUs (AMD EPYC, Intel Xeon)."]}